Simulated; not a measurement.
{"formula": "PaVCo2H6", "space_group": "R-3m", "property": "electric field gradients and quadrupole couplings", "method": {"name": "r²SCAN", "program": "dft", "known_error": "In our tests on 74 crystals, none a known magnet or with a U, 83 quadrupole couplings lay typically 10% from the measured ones, but small ones can be far off, and in four salts with nearly degenerate d orbitals Fe's Mössbauer splittings were mostly 1.6 to 3 times too large."}, "notes": ["The gradients are for atoms at rest. Vzz is the tensor's principal value of largest size. A coupling is the size of eQVzz/h, for the isotope's tabulated quadrupole moment Q (Stone, IAEA, INDC(NDS)-0833, 2021).", "Spin–orbit coupling is left out, which can move the gradients at and beside Pa. In our tests it moved some heavy elements' by next to nothing, and Bi's in Bi₂Se₃ by over half.", "The gradients are those of the magnetic state, whose order, uneven filling of the orbitals or slight distortion can give a site a gradient or an asymmetry that the structure's symmetry forbids. Where it makes a site's atoms differ, the largest is given. An NQR line leaves out the hyperfine field of that order, which would split it.", "Our tests had no ²H.", "The remaining notes are on the crystal's structure and ground state.", "Few compounds of Pa have been made, so a missing competing phase is likelier than usual.", "DFT can miss strong correlation in the 5f bands of protactinium, so the real states at the Fermi level may be quite different.", "r²SCAN can give a metal moments that are too large, or that the real one lacks, and can choose the wrong order."], "caution": "Some of these results are doubtful; see the notes after them.", "values": {"sites": {"Pa": {"Vzz_1e21_V_per_m2": null}, "V": {"Vzz_1e21_V_per_m2": 3.5, "asymmetry": 0.0, "Vzz_axis": "along c", "isotope": "51V", "quadrupole_coupling_size_MHz": 4.4, "highest_NQR_line_MHz": 0.943}, "Co": {"Vzz_1e21_V_per_m2": 0.65, "asymmetry": 0.0, "isotope": "59Co", "quadrupole_coupling_size_MHz": 6.61, "highest_NQR_line_MHz": 1.42}, "H": {"Vzz_1e21_V_per_m2": 0.36, "asymmetry": 0.63, "isotope": "2H", "quadrupole_coupling_size_MHz": 0.025, "highest_NQR_line_MHz": 0.023}}}, "structure": {"cell": {"a": 4.318, "c": 14.578}, "sites": [["Pa", "3a", 0, 0, 0], ["V", "3b", 0, 0, 0.5], ["Co", "6c", 0, 0, 0.2038], ["H", "18h", 0.1553, 0.8447, 0.4001]], "relaxed_in": "r²SCAN", "starting_structure": "a calculated one from the Alexandria database"}, "ground_state": {"method": "r²SCAN", "program": "dft", "energy_above_hull_meV_per_atom": 0, "magnetic_order": "ferromagnetic"}, "notes_on_the_results": {"notes": ["In 10²¹ V/m², Vzz comes out as −22.8 (asymmetry 0.00) at Pa. That isn't given as a value, since the f shell may be partly filled, and this calculation can't be relied on for which of its orbitals are filled.", "By Löwdin's projections, V's d orbitals hold 3.95 electrons, and dxy + dx²−y² − (dxz + dyz)/2 − dz² is +0.20, with z along the axis of Vzz. These counts move charge from anions to cations, so they compare only between sites with like neighbours, and to about 0.03 electron. A positive imbalance makes Vzz more positive, but uneven p orbitals, which aren't counted, often outweigh it.", "At Co and H, a coarser mesh of k-points may change the gradient by up to a quarter, or by 0.04 × 10²¹ V/m² where it is small."]}, "run_times": {"this_property": ["r²SCAN single point with electric field gradients, 2 runs (10 atoms, spin-polarised): 46 s (2,560 k-points) and 94 s (5,400 k-points) on 16 vCPUs (Intel Xeon).", "r²SCAN single point (10 atoms, 1,600 k-points, spin-polarised): 25 s on 16 vCPUs (Intel Xeon).", "Together these used 44 vCPU-minutes."]}}